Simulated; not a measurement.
{"formula": "GaTe", "space_group": "C2/m", "property": "sound and Debye temperature", "units": {"Debye temperature": "K", "longitudinal speed of sound": "km/s", "transverse speed of sound": "km/s"}, "notes": ["The starting structure is a measured one from the Crystallography Open Database, with 12 atoms in the primitive cell.", "A method without structure_from relaxed the crystal itself. Its time sums all of its runs on this crystal, with any search of magnetic orders. A method with structure_from starts from that ground state, whose runs its time leaves out, and so does one with relaxed_again_from, which then relaxes the crystal by its own method. Runs on elements and free atoms, which many crystals share, are mostly left out too. Machines differ, so like runs' times can differ severalfold. K-points are counted before symmetry."], "calculated": {"the local density approximation": [{"method": "LDA, from the elastic constants", "program": "our DFT code", "structure_from": "LDA", "calculation": "Christoffel's equation for sound", "notes": ["LDA has no long-range dispersion forces, so any speed that rests on contacts between neutral layers, chains or molecules is unsure."], "values": {"longitudinal speed of sound": 2.98, "transverse speed of sound": 1.73, "Debye temperature": 179}, "vCPU_hours": 3.6, "longest_run": "Our DFT code, LDA relaxation in a fixed cell for the elastic constants (12 atoms, 160 k-points, 5 steps): 2.2 min on 16 vCPUs (Intel Xeon)"}], "GGAs": [{"method": "PBE, from the elastic constants", "program": "our DFT code", "structure_from": "PBE", "calculation": "Christoffel's equation for sound", "notes": ["PBE has no long-range dispersion forces, so any speed that rests on contacts between neutral layers, chains or molecules is unsure."], "values": {"longitudinal speed of sound": 1.92, "transverse speed of sound": 1.14, "Debye temperature": 76.0}, "vCPU_hours": 1.2, "longest_run": "Our DFT code, PBE relaxation in a fixed cell for the elastic constants (12 atoms, 60 k-points, 5 steps): 71 s on 16 vCPUs (Intel Xeon)"}, {"method": "PBEsol, from the elastic constants", "program": "our DFT code", "structure_from": "PBEsol", "calculation": "Christoffel's equation for sound", "notes": ["PBEsol has no long-range dispersion forces, so any speed that rests on contacts between neutral layers, chains or molecules is unsure."], "values": {"longitudinal speed of sound": 2.64, "transverse speed of sound": 1.57, "Debye temperature": 156}, "vCPU_hours": 3.3, "longest_run": "Our DFT code, PBEsol relaxation in a fixed cell for the elastic constants (12 atoms, 160 k-points, 5 steps): 2.3 min on 16 vCPUs (Intel Xeon)"}], "GGAs with dispersion forces": [{"method": "BEEF-vdW, from the elastic constants", "program": "VASP 6.6.1", "structure_from": "BEEF-vdW", "calculation": "Christoffel's equation for sound", "values": {"longitudinal speed of sound": 2.17, "transverse speed of sound": 1.29, "Debye temperature": 110}}, {"method": "optB86b-vdW, from the elastic constants", "program": "VASP 6.6.1", "structure_from": "optB86b-vdW", "calculation": "Christoffel's equation for sound", "values": {"longitudinal speed of sound": 2.84, "transverse speed of sound": 1.65, "Debye temperature": 166}}, {"method": "optB88-vdW, from the elastic constants", "program": "VASP 6.6.1", "structure_from": "optB88-vdW", "calculation": "Christoffel's equation for sound", "values": {"longitudinal speed of sound": 2.83, "transverse speed of sound": 1.64, "Debye temperature": 165}}, {"method": "PBE+D3, from the elastic constants", "program": "our DFT code", "structure_from": "PBE+D3", "calculation": "Christoffel's equation for sound", "values": {"longitudinal speed of sound": 2.93, "transverse speed of sound": 1.72, "Debye temperature": 175}, "vCPU_hours": 3.0, "longest_run": "Our DFT code, PBE+D3 relaxation in a fixed cell for the elastic constants (12 atoms, 160 k-points, 5 steps): 2.3 min on 16 vCPUs (Intel Xeon)"}, {"method": "rev-vdW-DF2, from the elastic constants", "program": "VASP 6.6.1", "structure_from": "rev-vdW-DF2", "calculation": "Christoffel's equation for sound", "values": {"longitudinal speed of sound": 2.82, "transverse speed of sound": 1.65, "Debye temperature": 166}}, {"method": "revPBE+D3, from the elastic constants", "program": "our DFT code", "structure_from": "revPBE+D3", "calculation": "Christoffel's equation for sound", "values": {"longitudinal speed of sound": 3.11, "transverse speed of sound": 1.82, "Debye temperature": 187}, "vCPU_hours": 2.6, "longest_run": "Our DFT code, revPBE+D3 relaxation in a fixed cell for the elastic constants (12 atoms, 160 k-points, 5 steps): 2.2 min on 16 vCPUs (Intel Xeon)"}, {"method": "rVV10, from the elastic constants", "program": "VASP 6.6.1", "structure_from": "rVV10", "calculation": "Christoffel's equation for sound", "values": {"longitudinal speed of sound": 2.96, "transverse speed of sound": 1.68, "Debye temperature": 169}}, {"method": "vdW-DF-cx, from the elastic constants", "program": "VASP 6.6.1", "structure_from": "vdW-DF-cx", "calculation": "Christoffel's equation for sound", "values": {"longitudinal speed of sound": 2.85, "transverse speed of sound": 1.67, "Debye temperature": 169}}, {"method": "vdW-DF2, from the elastic constants", "program": "VASP 6.6.1", "structure_from": "vdW-DF2", "calculation": "Christoffel's equation for sound", "values": {"longitudinal speed of sound": 2.63, "transverse speed of sound": 1.51, "Debye temperature": 145}}, {"method": "vdW-DF3-opt2, from the elastic constants", "program": "VASP 6.6.1", "structure_from": "vdW-DF3-opt2", "calculation": "Christoffel's equation for sound", "values": {"longitudinal speed of sound": 2.88, "transverse speed of sound": 1.68, "Debye temperature": 169}}], "meta-GGAs": [{"method": "MS2, from the elastic constants", "program": "VASP 6.6.1", "structure_from": "MS2", "calculation": "Christoffel's equation for sound", "notes": ["MS2 has no long-range dispersion forces, so any speed that rests on contacts between neutral layers, chains or molecules is unsure."], "values": {"longitudinal speed of sound": 2.26, "transverse speed of sound": 1.39, "Debye temperature": 124}}, {"method": "revTPSS, from the elastic constants", "program": "VASP 6.6.1", "structure_from": "revTPSS", "calculation": "Christoffel's equation for sound", "notes": ["revTPSS has no long-range dispersion forces, so any speed that rests on contacts between neutral layers, chains or molecules is unsure."], "values": {"longitudinal speed of sound": 2.1, "transverse speed of sound": 1.31, "Debye temperature": 112}}, {"method": "r²SCAN+D3, from the elastic constants", "program": "our DFT code", "structure_from": "r²SCAN+D3", "calculation": "Christoffel's equation for sound", "values": {"longitudinal speed of sound": 2.82, "transverse speed of sound": 1.65, "Debye temperature": 164}, "vCPU_hours": 2.5, "longest_run": "Our DFT code, r²SCAN+D3 relaxation in a fixed cell for the elastic constants (12 atoms, 60 k-points, 5 steps): 1.8 min on 16 vCPUs (Intel Xeon)"}, {"method": "r²SCAN+D4, from the elastic constants", "program": "our DFT code", "structure_from": "r²SCAN+D4", "calculation": "Christoffel's equation for sound", "values": {"longitudinal speed of sound": 2.77, "transverse speed of sound": 1.63, "Debye temperature": 160}, "vCPU_hours": 2.8, "longest_run": "Our DFT code, r²SCAN+D4 relaxation in a fixed cell for the elastic constants (12 atoms, 60 k-points, 5 steps): 1.9 min on 16 vCPUs (Intel Xeon)"}, {"method": "r²SCAN+rVV10, from the elastic constants", "program": "our DFT code", "structure_from": "r²SCAN+rVV10", "calculation": "Christoffel's equation for sound", "values": {"longitudinal speed of sound": 2.85, "transverse speed of sound": 1.66, "Debye temperature": 166}, "vCPU_hours": 4.0, "longest_run": "Our DFT code, r²SCAN+rVV10 relaxation in a fixed cell for the elastic constants (12 atoms, 60 k-points, 5 steps): 2.7 min on 16 vCPUs (Intel Xeon)"}, {"method": "r²SCAN, from the elastic constants", "program": "our DFT code", "structure_from": "r²SCAN", "calculation": "Christoffel's equation for sound", "notes": ["r²SCAN has no long-range dispersion forces, so any speed that rests on contacts between neutral layers, chains or molecules is unsure."], "values": {"longitudinal speed of sound": 2.44, "transverse speed of sound": 1.45, "Debye temperature": 131}, "vCPU_hours": 3.3, "longest_run": "Our DFT code, r²SCAN relaxation in a fixed cell for the elastic constants (12 atoms, 60 k-points, 5 steps): 2.5 min on 16 vCPUs (Intel Xeon)"}, {"method": "r²SCAN, from the elastic constants", "program": "VASP 6.6.1", "structure_from": "r²SCAN", "calculation": "Christoffel's equation for sound", "notes": ["r²SCAN has no long-range dispersion forces, so any speed that rests on contacts between neutral layers, chains or molecules is unsure."], "values": {"longitudinal speed of sound": 2.42, "transverse speed of sound": 1.44, "Debye temperature": 128}}], "hybrid functionals": [{"method": "HSE06+D3, from the polycrystal's moduli", "program": "our DFT code", "structure_from": "HSE06+D3", "calculation": "small strains in HSE06", "notes": ["Our DFT code strained the relaxed crystal in HSE06+D3. Its stresses are corrected for a coarse k-mesh by runs of r²SCAN+rVV10."], "values": {"Debye temperature": 201}, "vCPU_hours": 33, "longest_run": "Our DFT code, HSE06+D3 relaxation in a fixed cell for the elastic constants (12 atoms, 25 k-points, 3 steps): 20 min on 16 vCPUs (Intel Xeon)"}, {"method": "HSEsol, from the polycrystal's moduli", "program": "our DFT code", "structure_from": "HSEsol", "calculation": "small strains in a hybrid", "notes": ["Our DFT code strained the relaxed crystal in HSEsol. Its stresses are corrected for a coarse k-mesh by runs of r²SCAN."], "values": {"Debye temperature": 166}, "vCPU_hours": 16, "longest_run": "Our DFT code, HSEsol relaxation in a fixed cell for the elastic constants (12 atoms, 25 k-points, 3 steps): 8.0 min on 16 vCPUs (Intel Xeon)"}, {"method": "PBE0, from the polycrystal's moduli", "program": "our DFT code", "structure_from": "PBE0", "calculation": "small strains in a hybrid", "notes": ["Our DFT code strained the relaxed crystal in PBE0. Its stresses are corrected for a coarse k-mesh by runs of r²SCAN."], "values": {"Debye temperature": 130}, "vCPU_hours": 12, "longest_run": "Our DFT code, PBE0 relaxation in a fixed cell for the elastic constants (12 atoms, 15 k-points, 3 steps): 7.7 min on 16 vCPUs (Intel Xeon)"}, {"method": "r²SCAN0, from the polycrystal's moduli", "program": "our DFT code", "structure_from": "r²SCAN0", "calculation": "small strains in a hybrid", "notes": ["Our DFT code strained the relaxed crystal in r²SCAN0. Its stresses are corrected for a coarse k-mesh by runs of r²SCAN."], "values": {"Debye temperature": 152}, "vCPU_hours": 15, "longest_run": "Our DFT code, r²SCAN0 relaxation in a fixed cell for the elastic constants (12 atoms, 15 k-points, 4 steps): 8.8 min on 16 vCPUs (Intel Xeon)"}, {"method": "r²SCANh, from the polycrystal's moduli", "program": "our DFT code", "structure_from": "r²SCANh", "calculation": "small strains in a hybrid", "notes": ["Our DFT code strained the relaxed crystal in r²SCANh. Its stresses are corrected for a coarse k-mesh by runs of r²SCAN."], "values": {"Debye temperature": 151}, "vCPU_hours": 10, "longest_run": "Our DFT code, r²SCANh relaxation in a fixed cell for the elastic constants (12 atoms, 15 k-points, 4 steps): 5.1 min on 16 vCPUs (Intel Xeon)"}]}, "without_a_value": [{"methods": ["Christoffel's equation for sound, on RPBE in our DFT code"], "why": "It ran, and gave no value of this that we count. Its report says: No moduli are given, since a strain in the proportions ε₄ = −0.5, ε₆ = 1 costs too little to tell whether the crystal is mechanically stable."}, {"methods": ["Christoffel's equation for sound, on revPBE in our DFT code", "Christoffel's equation for sound, on AM05 in VASP"], "why": "It ran, and gave no value of this that we count. Its report says: No moduli are given, since a strain in the proportions ε₄ = −0.4, ε₆ = 1 costs too little to tell whether the crystal is mechanically stable."}, {"methods": ["Christoffel's equation for sound, on BLYP in our DFT code"], "why": "It ran, and gave no value of this that we count. Its report says: Hill's mean would give a bulk modulus of 3.9 GPa and a shear modulus of 2.8 GPa. Those may be far off, and don't count as results, since a strain in the proportions ε₁ = 1, ε₃ = ε₅ = −0.1 costs too little to tell whether the crystal is mechanically stable."}, {"methods": ["Christoffel's equation for sound, on LAK in VASP"], "why": "It ran, and gave no value of this that we count. Its report says: Sound, from the elastic constants by VASP's LAK: not settled. Two cells with opposite strains lie on average 0.24 meV per atom lower than they would if their stress were linear in the strain, so the stresses give no reliable elastic constants. That happens where the atoms are about to shift off their places, and any strain of that kind tips them."}, {"methods": ["small strains in a hybrid, on B3LYP in our DFT code"], "why": "It ran, and gave no value of this that we count. Its report says: No moduli are given, since a strain in the proportions ε₁ = 1, ε₃ = ε₅ = −0.1 costs too little to tell whether the crystal is mechanically stable."}, {"methods": ["Christoffel's equation for sound, on SCAN in VASP"], "why": "It ran, and gave no value of this that we count. Its report says: Sound, from the elastic constants by VASP's SCAN: not settled, since a strained cell's calculation failed."}, {"methods": ["Christoffel's equation for sound, on OFR2 in VASP"], "why": "It ran, and gave no value of this that we count. Its report says: Sound, from the elastic constants by VASP's OFR2: not settled. Two cells with opposite strains lie on average 1.09 meV per atom lower than they would if their stress were linear in the strain, so the stresses give no reliable elastic constants. That happens where the atoms are about to shift off their places, and any strain of that kind tips them."}]}